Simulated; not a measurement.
{"material": "amorphous Si₇₈C₁₃N₉ at 2.483 g/cm³", "nominal_atomic_percent": {"C": 13.0, "N": 9.0, "Si": 78.0}, "how_its_cells_were_made": "Learned potentials (NEPs) cooled 6 melts of about 100 atoms (starting temperature 3200 to 3700 K) at 7.1 to 30 K/ps, at the stated density. Of several coolings of each, the amorphous one of lowest energy was annealed by the learned potential PET-MAD. The amorphous ones were 6 from the NEP fitted to PBEsol. VASP, in r²SCAN+rVV10 without spin, then relaxed each glass's atoms at 0 K. Springs hindered gas molecules from forming while it was hot. The density is an input. So fast a quench leaves far more dangling bonds than a real film has, and the composition may really crystallise or unmix.", "cell": "Number 4 of 6. One cell's values scatter about the glass's.", "atoms_in_the_cell": {"C": 13, "N": 10, "Si": 80}, "structure": {"method": "A learned potential's quench, last relaxed in r²SCAN+rVV10 by our DFT code.", "cubic_cell_side_angstrom": 11.936, "positions_angstrom": {"C": [[10.6, 10.63, 9.92], [0.32, 10.76, 3.01], [9.74, 11.56, 4.54], [11.03, 7.37, 10.15], [8.25, 8.67, 10.4], [11.63, 0.07, 0.5], [2.37, 10.49, 0.52], [1.3, 0.64, 9.97], [8.5, 5.62, 10.21], [10.33, 5.42, 7.7], [3.03, 9.33, 7.39], [11.91, 8.86, 0.51], [0.56, 7.74, 7.64]], "N": [[7.83, 10.8, 8.45], [9.41, 7.21, 0.72], [9.45, 10.02, 0.6], [10.09, 8.84, 2.99], [7.57, 9.55, 4.05], [3.83, 10.6, 9.95], [9.72, 8.57, 7.95], [0.76, 11.09, 7.5], [1.25, 9.62, 9.83], [11.21, 9.06, 5.44]], "Si": [[1.33, 9.49, 8.08], [9.63, 8.78, 6.24], [8.98, 3.09, 1.35], [2.94, 5.09, 1.8], [11.67, 9.12, 10.57], [9.02, 3.95, 11.04], [7.61, 3.91, 3.07], [4.58, 8.0, 4.66], [6.61, 5.95, 10.16], [4.21, 4.14, 4.91], [2.24, 10.92, 10.58], [0.66, 1.46, 11.56], [10.94, 3.82, 2.5], [10.26, 1.27, 5.47], [11.12, 3.77, 8.35], [7.62, 2.11, 10.45], [8.35, 10.55, 5.31], [7.86, 9.49, 0.12], [5.71, 5.0, 0.1], [4.22, 3.02, 1.55], [7.81, 0.69, 8.48], [11.42, 3.73, 10.72], [5.7, 7.72, 6.73], [4.95, 9.71, 11.01], [3.13, 8.73, 0.44], [9.07, 0.65, 2.92], [6.48, 8.29, 9.84], [1.88, 3.98, 5.63], [1.08, 7.35, 0.8], [5.82, 3.9, 6.59], [0.64, 10.46, 1.17], [3.03, 7.43, 10.36], [5.61, 4.26, 8.86], [7.12, 5.9, 6.65], [0.61, 7.94, 5.75], [3.69, 0.82, 7.42], [4.16, 10.61, 8.22], [1.69, 0.1, 6.2], [3.15, 11.55, 1.95], [0.42, 6.13, 10.75], [9.31, 7.17, 10.89], [5.55, 2.79, 3.44], [4.46, 6.02, 3.4], [3.72, 7.67, 8.09], [6.31, 11.65, 5.51], [10.89, 10.03, 4.0], [5.55, 2.69, 11.5], [8.5, 8.24, 3.43], [8.34, 0.86, 0.33], [6.46, 5.74, 2.16], [10.13, 1.52, 7.85], [5.85, 9.84, 3.96], [11.34, 0.43, 2.32], [6.42, 11.25, 0.08], [10.38, 5.23, 5.76], [3.49, 5.4, 11.46], [3.84, 3.44, 10.15], [2.66, 9.06, 5.45], [9.1, 9.74, 9.14], [7.75, 7.52, 1.41], [8.58, 5.23, 8.37], [10.08, 11.37, 11.63], [6.69, 0.77, 3.45], [10.84, 7.25, 8.31], [5.45, 11.23, 2.14], [0.64, 1.97, 5.26], [2.41, 1.96, 9.04], [6.38, 9.77, 7.99], [10.25, 8.66, 1.28], [9.56, 3.39, 4.48], [8.78, 6.8, 5.24], [1.71, 6.37, 8.41], [5.98, 1.48, 7.0], [0.55, 5.78, 4.81], [1.47, 3.94, 7.91], [0.65, 2.22, 2.95], [1.97, 10.9, 4.04], [0.66, 5.6, 2.43], [11.76, 11.86, 8.85], [2.3, 1.73, 1.4]]}}, "density": {"method": "It's an input.", "g_per_cm3": 2.48}, "pressure": {"method": "The static pressure at that density, in r²SCAN+rVV10 by our DFT code.", "known_error": "It was within 1.5 GPa of VASP's in 19 films. It depends on the quench, and isn't a prediction of a deposited film's stress.", "gpa": -2.5}, "thermal_conductivity": {"method": "Calculated by the harmonic theory of Allen and Feldman, in r²SCAN+rVV10 without spin, by our plane-wave PAW DFT code. That relaxed the cell's atoms again at its volume, to 0.003 eV/Å, and found its force constants by perturbation theory, at 500 eV and the k-point (¼, ¼, ¼). They were interpolated to 4×4×4 wavevectors. The long-ranged forces of the Born charges are left out in this cell, where the filled and empty levels at that k-point, which may be a defect's, lie within 0.5 eV, and the levels there are smeared by 0.05 eV. A mode's diffusivity sums its couplings to the others by the heat flux, and we gave that sum's delta function a Gaussian's standard deviation of 1.2 meV, which is four spacings of the lower half of the modes. The modes have Bose–Einstein statistics, and the structure is frozen at every temperature. Anharmonicity, the long free paths of sound waves, any electrons' heat and a film's interfaces are left out.", "known_error": "It failed its check, and can read far too low. For 17 films of silicon nitride, silicon and carbon at room temperature, it gave a median 0.7 of the measured value, and 0.4 to 1.0 for eight in ten. It told them apart no better than one constant does. Hydrogenated silicon came out at a third of the measured value, and a bulk diamond-like carbon at under a tenth. Three carbon films read 0.8 to 1.5 at room temperature, and 0.4 to 0.9 at 100 K.", "cautions": ["Some of these results are doubtful; see the notes after them."], "at_300_k_w_per_m_k": 0.771, "along_x_y_and_z_at_300_k_w_per_m_k": [0.785, 0.731, 0.796], "by_temperature_w_per_m_k": {"100 K": 0.41, "150 K": 0.572, "200 K": 0.671, "250 K": 0.732, "300 K": 0.771, "400 K": 0.815, "500 K": 0.838, "600 K": 0.852}, "notes_on_the_results": {"cautions": ["In this cell, halving or doubling the Gaussian changes the value at 100 K by 15%."]}}, "run_times": ["r²SCAN+rVV10 relaxation, perturbation theory and Allen–Feldman sums in our DFT code (103 atoms): 602 s on 16 vCPUs (AMD EPYC)."]}